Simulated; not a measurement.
{"formula": "LaC2BrO6", "space_group": "C2/c", "property": "band gap", "method": {"name": "HSE06, without phonons or spin–orbit coupling, but for the values that name the coupling", "program": "dft", "known_error": "In our tests on crystals other than halides to which it gave 4 to 6 eV, HSE06 missed 14 measured band gaps by 0.4 eV on average, nearly always too narrow, and 28 edges of absorption by as much, either way."}, "notes": ["HSE06's band edges were sought on its k-mesh, at points where the ground state's bands lie at or near their edges, and where its own levels pointed to a narrower gap. So a place that symmetry doesn't fix is usually taken from those bands, and is only rough.", "Coordinates of k are in the reciprocal axes of the conventional cell."], "values": {"band_gap_eV": 4.97, "gap_type": "indirect", "valence_top_at": "near k = (0.43, 0, 0.16)", "conduction_bottom_at": "near k = (0.33, 0, −0.33)", "least_direct_gap_eV": 5.01, "least_direct_gap_at": "near k = (0.5, 0, −0.5)", "band_gap_with_spin_orbit_eV": 4.93}, "structure": {"cell": {"a": 9.691, "b": 9.316, "c": 7.907, "beta": 124.8}, "sites": [["La", "4e", 0, 0.0763, 0.25], ["C", "8f", 0.2371, 0.3605, 0.2086], ["Br", "4e", 0, 0.6018, 0.25], ["O", "8f", 0.1335, 0.0875, 0.6248], ["O", "8f", 0.142, 0.2688, 0.2044], ["O", "8f", 0.22, 0.4151, 0.0436]], "relaxed_in": "r²SCAN", "starting_structure": "a calculated one from the Alexandria database"}, "ground_state": {"method": "r²SCAN", "program": "dft", "energy_above_hull_meV_per_atom": 63, "band_gap_eV": 3.79, "magnetic_order": "none"}, "notes_on_the_results": {"notes": ["The gap with spin–orbit coupling is HSE06's, less the 0.04 eV that the coupling takes from the gap in r²SCAN on this structure."]}, "run_times": {"this_property": ["HSE06 single point with band energies (20 atoms, 16 k-points, bands at 6 k-points): 19 s on 16 vCPUs (Intel Xeon).", "r²SCAN+SOC single point with band energies (20 atoms, 32 k-points, with a search for the band edges over many further k-points): 11 s on 16 vCPUs (AMD EPYC).", "Together these used 8.0 vCPU-minutes.", "Of these, the runs added for a study of the band edges with spin–orbit coupling (methods run: r²SCAN+SOC) used 2.9 vCPU-minutes.", "A calculation may also rest on runs that weren't added for it."]}}